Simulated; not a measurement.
{"film": "Ni2Si", "face": "δ-Ni₂Si(100)", "precursor": "Ni(CH2CHCH2)2", "co_reactants": ["SiH3CH3"], "about": "A calculated cycle of thermal atomic layer deposition (ALD), in growth on one face of the film itself, so it says nothing of nucleation on another material. Its values are calculated, and use a measurement only where they say so. The precursor and the process may never have been tried, and volatility wasn't calculated. * marks an adsorbed species, (g) a gas and (s) a solid. Formulas show which atoms are joined, and no multiple bonds.", "caveat": "In rev-vdW-DF2's tests of this slab with Cl, CO and an adatom, a finer k-mesh than the energies' moved an energy of adsorption by up to 0.007 eV (0.5%), a wider cell (where the site was the same) by 0.009 eV (0.7%), and more held layers by 0.07 eV (5.0%), where the percentages are of those energies' mean size. The film is taken to be this form of the crystal, though it may grow in another, or be amorphous.", "series": ["Thermal ALD on δ-Ni₂Si(100) with SiH3CH3, in which the metal's precursor changes", "Thermal ALD on δ-Ni₂Si(100) from Ni(CH2CHCH2)2, in which the co-reactant changes", "Thermal ALD from Ni(CH2CHCH2)2 and SiH3CH3, in which the film or its face changes"], "conditions": "Ni(CH2CHCH2)2 at 10 Pa for 2 s, then SiH3CH3 at 100 Pa for 10 s, each followed by 5 s in vacuum.", "method": {"slab": "The slab was cut from the crystal at rev-vdW-DF2's lattice (a = 5.016, b = 3.715, c = 7.040 Å), and is 6.9 Å thick, with its lowest 44% of atoms held and Ni outermost. In rev-vdW-DF2 it had the lowest surface energy, by only 1 to 3%, of 57 endings of 9 low-index faces that aren't polar, each in its smallest cell, at chemical potentials midway between those of the film's equilibria with its two neighbouring solids.", "dft": "Plane-wave PAW DFT in our DFT code. Each adsorbed fragment and each step was calculated alone on a slab about 11 to 14 Å wide. Learned potentials proposed poses and paths, and rev-vdW-DF2 gave the structures and the adsorbates' harmonic vibrations. r²SCAN+rVV10, optB88-vdW and RPBE are single points on those. optB88-vdW is close kin to rev-vdW-DF2, so their agreement shows little. RPBE has no dispersion, and can leave a molecule unbound on those structures, which acts as a false barrier to its landing, so its kinetics means little for bulky precursors.", "network": "The steps were listed by rule: the loss of each ligand, the scissions of small fragments, chosen transfers of H and of ligands, and the ways to volatile products. A step outside that list may be faster. A metal complex or silane that any of our cycles doses is taken only in the pose in which it lands, even where a step makes it on the face. Some have a form that is lower by 0.2 to about 2 eV, so such a step can be far too slow. A larger ligand breaks down only by the one or two routes that a rough search with the learned potential PET-MAD found easiest, and takes H in one order. That choice matters: for one Ru precursor, adding other cycles' carbon fragments cut the growth 7 to 600 times, and the precursor's own deposition thousands of times.", "rates": "Harmonic transition-state theory, on the adsorbates' own modes less a saddle's lowest, with those under 50 cm⁻¹ raised to that, and ideal gases with their full entropy. There's no tunnelling, and equivalent paths count once. Diffusion and a molecule's landing in its adsorbed state are assumed to have no barrier. An atom joins or leaves a solid, with no barrier, as a bare adatom. On a flat face a lone one usually lies well above the solid, so the last ligand may leave more easily at a real step or island. A metal atom can also do so with one of the face's O, as at a kink, and in a further run with one halogen. Either can give etching, which may or may not be real. Where DFT's layers of a compound film's own elements, or of Al or Zn, gather into islands, atoms also pass straight between those and the solids, which can speed etching as well as growth, though a step's values are a lone adatom's. Other atoms first have to leave theirs.", "simulation": "Our own mean-field rate equations, with 15 sites a nm² and nothing fitted to measurements, ran from the clean face for up to 100 cycles. Residues can go on building up for thousands, so even a growth that isn't marked as still changing may later fall, or stop. By-products never return, one with a metal, Si or B but no C or H leaves no faster than its vapour pressure in that functional allows (where it isn't also a reactant, and the calculated solids and 100 Pa of O2 can make it up; RPBE's is often many powers of ten above the others', and can give false etching), and the face keeps its structure. In a cycle, residues stay on top and block the face, and a solid that their chemical potentials favour is only noted. The precursor was also run by itself, on the steps that all its cycles on this face share, and once more with its metal's carbides, nitrides, oxides and phosphides free to grow and one atomic layer of the film within reach. Any carbon of its own can also become graphite, with no barrier, in a third such run, and in no other. In those three its own O, and its N except on a nitride, are crowded as its other fragments are. No other solid has a surface of its own, so the model can miss the growth of an oxide that ends a real window. The cycles ended sooner only where they repeated exactly, or were very slow to integrate. Any others are marked as still changing if their deposit varied by over 5% plus 0.005 atoms a nm² in the last 30, unless they swing. A swing's mean can depend on the time steps. The metal and each calculated compound of the film's two elements can grow, with no barrier to nucleation or to mixing, though a bare metal atom reaches a compound only through its pure solid, and one atomic layer of the earlier film can react in each cycle, or in the whole of a reactant's run by itself. Many windows rest on that depth. Si or B that nothing takes up stays adsorbed, so its dose limits itself by assumption. Bare foreign adatoms that are under 1e-20 a site name no solid, unless the face also holds islands of them, or bare carbon chains.", "crowding": "A fragment's binding weakens as in DFT's layers of it, or of one with the same two or more atoms other than H, and steeply beyond the densest, which a small cell can make too sharp for a large ligand. Any other, and NH3, is raised by the layer's spreading pressure times its van der Waals footprint, and if it's volatile by at most its binding. Any attraction in DFT's layers is left out, unless single atoms gather into islands. A gas with a calculated vapour pressure counts as volatile above 1e-4 Pa, a sharp switch that can itself start or stop the growth. Only this cycle's own layers lend their curves, so another cycle on this face may crowd the same fragment differently. A molecule that may lie on top of the layer takes almost no room, so one that evaporates slowly can pile up past a layer. A metal complex's saddle is raised as its reactants are, and any other by the mean of its two sides. There are no hydrogen bonds between unlike species, so NH3 and H2O are hindered too much. In 5678 of our rev-vdW-DF2 calculations of a fragment or a saddle in a layer of another, made after this rule was chosen, the mean rise was 0.52 eV, and 0.80 eV by this rule, whose mean error was 0.50 eV (77% of the rises' mean size). 40% of those layers were of O, CO, Cl or F, and 75% on pure metals. A full layer can jam, since a step's products need their whole size in it, which can give a false lack of growth. Growth can be very sensitive to those sizes: making one residue 7% smaller cut one cycle's a hundredfold, and giving fragments that differ only in H their own sizes, in place of one, moved some onsets by over 200 K, in several functionals alike. The model also assumes that H crowds only H, that bare metal atoms crowd only each other, that a co-reactant's own O, N, halogen, Si, B, Al or Zn species crowd only each other (but for O beside a halide or oxide precursor), and that all the rest crowd each other. In DFT's layers those groups do crowd each other. The assumption stands in for a real layer's defects and for reactions on top of it, so the groups' amounts can add up to more than a real face holds. One further run has a single group. Where a layer was calculated in two cells, and its lone fragment binds more strongly in the wider one than in the narrower, that gain is left out, as is any smaller repulsion."}, "checks_against_measurements": ["This model missed our pass mark against published processes (70% of each outcome right, and temperatures within 50 K, better than guessing their median and 75% in order). So did an earlier version, whose cases guided its changes. It ran at its own doses, on flat faces, and is fitted to no case, but wasn't built blind to any. Growth counted, self-limited or not, at any temperature that the paper tried, unless one foreign solid stayed favoured. The figures are rev-vdW-DF2's. Its new cases are too few for a pass. Of 6 processes that grew the metal, it grew it in 3, but all of those are just old cases with one more dose. In 6 that grew an oxide or a nitride, it grew no metal, but nothing else either. For 7 precursors, its temperatures of decomposition were a mean 219 K from the published ones (42% of the absolute temperature; +162 K with its sign), or 120 K (23%; +40 K) if their carbon can become graphite, against 85 K for guessing their median. Many of the published ones are only upper bounds, and one is disputed. On the old cases, which are no test of the changes, it grew the metal in 19 of the 24 that did (RPBE in 4, and rev-vdW-DF2 in 2 if every adsorbate crowds every other), and wrongly in 3 of the 11 that didn't. It was off by 78 K (16%; +58 K) in 18 lowest reported temperatures of growth, against 47 K for guessing, and by 267 K (50%; +255 K) in 8 of decomposition, or 126 K (24%; +37 K) with graphite, against 86 K. Temperatures outside 50 to 650 °C count as those ends, and without graphite 9 of the 15 precursors didn't decompose below 650 °C. Most of the processes that grew the metal burn the ligands of Ru, Rh or Ir, and none confirms the model's growth from a chloride, or of a silicide or an aluminide.", "Against the tabulated enthalpies of 26 whole reactions of 12 precursors (halides, carbonyls and RuO₄), for each molecule of precursor, the mean absolute error was 1.57 eV (47% of the mean size) in rev-vdW-DF2, 1.59 (47%) in r²SCAN+rVV10, 1.94 (57%) in optB88-vdW and 1.76 (52%) in RPBE. Every one was too far uphill in every method, so the methods' spread doesn't show this error. VASP repeated three of them in all but RPBE, and was a further 0.05 to 0.36 eV uphill (2% to 13% of the error). In rev-vdW-DF2, 93 differences between them of over 0.3 eV (5.1 on average) were 15% off, and 95% had the right sign. So rev-vdW-DF2 missed our pass mark (0.5 eV and 15%). For 3 that burn two precursors' ligands, the mean absolute error was 5.53 eV (8.9% of the mean size) in rev-vdW-DF2, 4.46 (7.1%) in r²SCAN+rVV10, 5.67 (9.1%) in optB88-vdW and 4.88 (7.8%) in RPBE. So rev-vdW-DF2 missed our pass mark (the same).", "Against 15 barriers of small molecules on Ru, Rh, Ir and NiAl, derived from measurements (three are those of functionals that match molecular beams, one of them RPBE), the mean absolute error was 0.41 eV (46% of the mean size) in rev-vdW-DF2, 0.50 (55%) in r²SCAN+rVV10, 0.35 (39%) in optB88-vdW and 0.16 (18%) in RPBE. On average rev-vdW-DF2 put the 7 from the gas 0.56 eV (77%) too low, the 5 splittings on the surface 0.29 eV (31%) too low and the 3 recombinations 0.28 eV (22%) too high. In rev-vdW-DF2, 29 differences between them of over 0.2 eV (0.87 on average) were 58% off, and 86% had the right sign. So rev-vdW-DF2 missed our pass mark (0.2 eV and 25%, with differences under 50% off and 85% right in sign). RPBE met it. Trends between faces are barely tested. No measured case had a halogen, a precursor or a large ligand, or was on Mo or a silicide.", "Against 9 binding energies of H, O and small molecules on Ru, Rh and Ir, derived from measurements, the mean absolute error was 0.33 eV (29% of the mean size) in rev-vdW-DF2, 0.49 (43%) in r²SCAN+rVV10, 0.33 (29%) in optB88-vdW and 0.29 (25%) in RPBE. In rev-vdW-DF2, all of them were too strong. RPBE's error is mostly that of NH₃ and two alkanes, which it binds too weakly or not at all. In rev-vdW-DF2, 7 differences between them of over 0.2 eV (0.61 on average) were 25% off, and 100% had the right sign. So rev-vdW-DF2 missed our pass mark (0.2 eV and 25%, with differences under 50% off and 85% right in sign). Trends between faces are barely tested. No measured case had a halogen, a precursor or a large ligand, or was on Mo or a compound."], "this_network": {"fragments": 43, "steps": {"with a saddle": 66}, "layers": 11}, "how_steps_are_given": "Each functional's list is the reaction energy and the barrier (electronic, in eV), and log10 of the rate constant per second at 200, 300 and 400 °C. All are for the bare face, and count from reactants that lie apart, so crowding changes them. A rate is the constant times each reactant's coverage, and a landing's is for one site at its dose's pressure. The bonds and the prefactor are rev-vdW-DF2's, and the prefactor goes with the electronic barrier at 300 °C. The lists of fastest steps rank only scissions, chosen transfers and desorption, and not additions or most other reverse steps, which may be faster.", "cycle": {"simulation": "rev-vdW-DF2's at 125 °C", "outcome": "self-limited growth, off the film's composition, with solid C favoured", "its last cycle's balance for each Ni atom, to two figures, without traces but with side reactions, which an endless supply of gas can make huge": "Ni(CH2CHCH2)2(g) + 2 SiH3CH3(g) → NiSi2(s) + 1.6 CH3CHCH2(g) + 0.45 CH2CCH2(g) + 1.6 H2(g) + 1.8 CH4(g)", "route": "One closed route along that cycle's net flows, for one unit of NiSi2. Others run beside it, so its net reaction needn't be the balance.", "net": {"reaction": "Ni(CH2CHCH2)2(g) + 2 SiH3CH3(g) → NiSi2(s) + 2 CH3CHCH2(g) + H2(g) + 2 CH4(g)", "electronic energy, and free energy at 200, 300 and 400 °C with each gas at 1 bar, in eV": {"rev-vdW-DF2": [-3.57, -4.49, -4.72, -4.95], "r²SCAN+rVV10": [-3.68, -4.6, -4.83, -5.06], "optB88-vdW": [-3.26, -4.18, -4.41, -4.64], "RPBE": [-3.29, -4.2, -4.43, -4.66]}, "agreement": "The functionals agree on the sign at 300 °C, where they differ by up to 0.42 eV, or 9% of its mean size.", "by_other_methods": {"about": "Enthalpy at 298 K, partly from measurement. The gases and the solid's free atoms are in each method, in Gaussians, with rev-vdW-DF2's vibrations. The atoms condense by their elements' measured enthalpies of sublimation (CRC Handbook, 2000), and a compound forms from its elements in rev-vdW-DF2. It has no spin–orbit coupling, whose lowering of a heavy atom would put deposition further downhill. No rate or simulation uses it. Against the tabulated enthalpies of 12 reductions of gaseous halides and oxides by H₂, the mean absolute error was 0.46 eV (20% of the mean size) in ωB97M-V, 0.55 (23%) in ωB97M(2) and 0.35 (15%) in CCSD(T). So ωB97M-V missed our pass mark (0.5 eV and 15%). On the 26 reactions by which the slabs' methods were checked, the mean absolute error was 0.72 eV (21% of the mean size) in ωB97M-V, 0.85 (25%) in ωB97M(2) and 0.32 (9.4%) in CCSD(T). On the 3 that burn ligands, the mean absolute error was 1.68 eV (2.7% of the mean size) in ωB97M-V, 1.68 (2.7%) in ωB97M(2) and 0.32 (2.1%) in CCSD(T) (on the 1 that gave a value). No scored case had Rh or Ir. The double hybrid ωB97M(2) can break down on Ni and Co complexes: it gives 4.0 eV for Ni(CO)4 → Ni + 4 CO, over twice CCSD(T)'s 1.9. No scored case had Co.", "enthalpy_at_25_°C_eV": {"CCSD(T)": -3.4, "ωB97M-V": -4.0, "ωB97M(2)": -2.31}}}, "doses": [{"dose": "Ni(CH2CHCH2)2", "sum": "Ni(CH2CHCH2)2(g) + Si* → NiSi(s) + CH3CHCH2(g) + CH2CHCH*", "steps": [{"step": "Ni(CH2CHCH2)2(g) → Ni(CH2CHCH2)2*", "rev-vdW-DF2": [-3.05, 0.0, 3.8, 3.8, 3.8], "r²SCAN+rVV10": [-3.36, 0.0, 3.8, 3.8, 3.8], "optB88-vdW": [-2.93, 0.0, 3.8, 3.8, 3.8], "RPBE": [-1.37, 0.0, 3.8, 3.8, 3.8]}, {"step": "Ni(CH2CHCH2)2* → Ni(CH2CHCH2)* + CH2CHCH2*", "rev-vdW-DF2": [-0.34, 0.34, 9.6, 10.2, 10.6], "r²SCAN+rVV10": [-0.39, 0.33, 9.6, 10.2, 10.7], "optB88-vdW": [-0.33, 0.35, 9.4, 10.1, 10.5], "RPBE": [-0.48, 0.32, 9.8, 10.4, 10.8], "bonds_at_the_saddle": "Ni–C 2.66 Å", "log10_prefactor": 13.1}, {"step": "Ni(CH2CHCH2)* → Ni* + CH2CHCH2*", "rev-vdW-DF2": [0.02, 0.28, 10.0, 10.5, 10.9], "r²SCAN+rVV10": [0.21, 0.4, 8.8, 9.5, 10.0], "optB88-vdW": [-0.09, 0.2, 10.9, 11.3, 11.5], "RPBE": [-0.12, 0.23, 10.6, 11.0, 11.3], "bonds_at_the_saddle": "Ni–C 2.62 Å", "log10_prefactor": 13.0}, {"step": "CH2CHCH2* → CH2CHCH* + H*", "rev-vdW-DF2": [0.63, 0.92, 4.5, 5.9, 7.0], "r²SCAN+rVV10": [0.54, 0.92, 4.5, 5.9, 7.0], "optB88-vdW": [0.7, 0.98, 3.8, 5.3, 6.5], "RPBE": [0.73, 1.1, 2.5, 4.3, 5.6], "bonds_at_the_saddle": "C–H 1.99 Å", "log10_prefactor": 14.0}, {"step": "CH2CHCH2* + H* → CH3CHCH2*", "rev-vdW-DF2": [-0.22, 0.45, 8.0, 8.8, 9.4], "r²SCAN+rVV10": [-0.21, 0.44, 8.2, 9.0, 9.6], "optB88-vdW": [-0.3, 0.48, 7.7, 8.6, 9.2], "RPBE": [-0.34, 0.48, 7.7, 8.6, 9.2], "bonds_at_the_saddle": "C–H 1.58 Å", "log10_prefactor": 12.8}, {"step": "CH3CHCH2* → CH3CHCH2(g)", "rev-vdW-DF2": [1.38, 1.38, 3.0, 5.4, 7.0], "r²SCAN+rVV10": [1.55, 1.55, 1.2, 3.9, 5.8], "optB88-vdW": [1.37, 1.37, 3.1, 5.5, 7.1], "RPBE": [0.62, 0.62, 11.1, 12.1, 12.7], "log10_prefactor": 17.5}, {"step": "Ni* → Ni(s)", "reaction_energy_eV": {"rev-vdW-DF2": -0.06, "r²SCAN+rVV10": -0.2, "optB88-vdW": -0.02, "RPBE": 0.08}}, {"step": "1/2 Ni(s) + Si* → 1/2 NiSi2(s)", "times": "2", "reaction_energy_eV": {"rev-vdW-DF2": -0.05, "r²SCAN+rVV10": -0.16, "optB88-vdW": -0.03, "RPBE": 0.04}}, {"step": "NiSi2(s) → NiSi(s) + Si*", "reaction_energy_eV": {"rev-vdW-DF2": -0.44, "r²SCAN+rVV10": -0.28, "optB88-vdW": -0.45, "RPBE": -0.49}}]}, {"dose": "SiH3CH3", "sum": "NiSi(s) + 2 SiH3CH3(g) + CH2CHCH* → NiSi2(s) + CH3CHCH2(g) + H2(g) + 2 CH4(g) + Si*", "steps": [{"step": "SiH3CH3(g) → SiH3CH3*", "times": "2", "rev-vdW-DF2": [-1.8, 0.0, 5.1, 5.0, 5.0], "r²SCAN+rVV10": [-2.1, 0.0, 5.1, 5.0, 5.0], "optB88-vdW": [-1.67, 0.0, 5.1, 5.0, 5.0], "RPBE": [-1.05, 0.0, 5.1, 5.0, 5.0]}, {"step": "SiH3CH3* → SiH2CH3* + H*", "times": "2", "rev-vdW-DF2": [-0.46, 0.19, 11.5, 11.9, 12.1], "r²SCAN+rVV10": [-0.55, 0.22, 11.2, 11.6, 11.8], "optB88-vdW": [-0.32, 0.21, 11.3, 11.6, 11.9], "RPBE": [-0.39, 0.17, 11.7, 12.0, 12.2], "bonds_at_the_saddle": "Si–H 2.19 Å", "log10_prefactor": 13.5}, {"step": "SiH2CH3* → SiHCH3* + H*", "times": "2", "rev-vdW-DF2": [0.37, 0.37, 9.8, 10.5, 11.0], "r²SCAN+rVV10": [0.42, 0.42, 9.3, 10.1, 10.6], "optB88-vdW": [0.39, 0.39, 9.5, 10.3, 10.7], "RPBE": [0.34, 0.34, 10.1, 10.7, 11.1], "bonds_at_the_saddle": "Si–H 2.38 Å", "log10_prefactor": 13.7}, {"step": "SiHCH3* → SiCH3* + H*", "times": "2", "rev-vdW-DF2": [0.05, 0.3, 10.7, 11.2, 11.6], "r²SCAN+rVV10": [0.06, 0.33, 10.3, 10.9, 11.3], "optB88-vdW": [0.08, 0.33, 10.4, 10.9, 11.3], "RPBE": [-0.04, 0.27, 11.0, 11.5, 11.8], "bonds_at_the_saddle": "Si–H 2.33 Å", "log10_prefactor": 13.8}, {"step": "CH2CHCH* + H* → CH2CHCH2*", "rev-vdW-DF2": [-0.63, 0.29, 10.4, 11.0, 11.3], "r²SCAN+rVV10": [-0.54, 0.37, 9.5, 10.2, 10.7], "optB88-vdW": [-0.7, 0.28, 10.5, 11.0, 11.3], "RPBE": [-0.73, 0.37, 9.6, 10.3, 10.7], "bonds_at_the_saddle": "C–H 1.99 Å", "log10_prefactor": 13.5}, {"step": "CH2CHCH2* + H* → CH3CHCH2*", "values": "as above"}, {"step": "CH3CHCH2* → CH3CHCH2(g)", "values": "as above"}, {"step": "SiCH3* → CH3* + Si*", "times": "2", "rev-vdW-DF2": [0.39, 0.92, 3.4, 5.0, 6.2], "r²SCAN+rVV10": [0.52, 1.13, 1.1, 3.2, 4.6], "optB88-vdW": [0.4, 0.92, 3.4, 5.1, 6.2], "RPBE": [0.49, 0.94, 3.1, 4.9, 6.0], "bonds_at_the_saddle": "C–Si 2.45 Å", "log10_prefactor": 13.1}, {"step": "NiSi(s) + Si* → NiSi2(s)", "reaction_energy_eV": {"rev-vdW-DF2": 0.44, "r²SCAN+rVV10": 0.28, "optB88-vdW": 0.45, "RPBE": 0.49}}, {"step": "CH3* + H* → CH4*", "times": "2", "rev-vdW-DF2": [-0.26, 0.57, 8.0, 9.1, 9.9], "r²SCAN+rVV10": [-0.22, 0.65, 7.1, 8.4, 9.3], "optB88-vdW": [-0.35, 0.56, 8.1, 9.2, 9.9], "RPBE": [-0.47, 0.45, 9.3, 10.2, 10.8], "bonds_at_the_saddle": "C–H 1.71 Å", "log10_prefactor": 14.1}, {"step": "CH4* → CH4(g)", "times": "2", "rev-vdW-DF2": [0.25, 0.25, 11.2, 11.5, 11.7], "r²SCAN+rVV10": [0.36, 0.36, 10.1, 10.6, 10.9], "optB88-vdW": [0.26, 0.26, 11.2, 11.5, 11.7], "RPBE": [-0.08, 0.0, 13.0, 13.1, 13.1], "log10_prefactor": 13.8}, {"step": "2 H* → H2*", "rev-vdW-DF2": [-0.04, 0.4, 9.3, 10.1, 10.7], "r²SCAN+rVV10": [-0.05, 0.37, 9.7, 10.4, 10.9], "optB88-vdW": [-0.09, 0.4, 9.4, 10.2, 10.7], "RPBE": [-0.01, 0.47, 8.7, 9.6, 10.2], "bonds_at_the_saddle": "H–H 1.59 Å", "log10_prefactor": 13.7}, {"step": "H2* → H2(g)", "rev-vdW-DF2": [0.58, 0.58, 9.0, 9.9, 10.6], "r²SCAN+rVV10": [0.73, 0.73, 7.4, 8.6, 9.5], "optB88-vdW": [0.52, 0.52, 9.7, 10.5, 11.1], "RPBE": [0.37, 0.37, 11.2, 11.7, 12.1], "log10_prefactor": 15.0}]}]}, "competing_reactions": {"fastest_steps_of_each_reactant_and_ligand": {"Ni(CH2CHCH2)2*": [{"step": "Ni(CH2CHCH2)2* → Ni(CH2CHCH2)* + CH2CHCH2*", "values": "as above"}, {"step": "Ni(CH2CHCH2)2* → Ni(CH2CHCH2)(CH2CHCH)* + H*", "rev-vdW-DF2": [0.28, 0.75, 6.2, 7.4, 8.2], "r²SCAN+rVV10": [0.25, 0.75, 6.2, 7.4, 8.2], "optB88-vdW": [0.36, 0.83, 5.4, 6.7, 7.7], "RPBE": [0.33, 0.82, 5.5, 6.8, 7.7], "bonds_at_the_saddle": "C–H 1.81 Å", "log10_prefactor": 14.0}, {"step": "Ni(CH2CHCH2)2* + H* → Ni(CH2CHCH2)* + CH3CHCH2*", "rev-vdW-DF2": [-0.56, 0.81, 4.2, 5.7, 6.8], "r²SCAN+rVV10": [-0.59, 0.91, 3.2, 4.8, 6.0], "optB88-vdW": [-0.64, 0.78, 4.5, 6.0, 7.0], "RPBE": [-0.82, 0.84, 3.8, 5.4, 6.5], "bonds_at_the_saddle": "Ni–C 2.14 Å, C–H 1.65 Å", "log10_prefactor": 12.8}, {"step": "Ni(CH2CHCH2)2* → Ni(CH2CHCH2)2(g)", "rev-vdW-DF2": [3.05, 3.05, -14.1, -8.5, -4.6], "r²SCAN+rVV10": [3.36, 3.36, -17.5, -11.3, -7.0], "optB88-vdW": [2.93, 2.93, -12.8, -7.4, -3.7], "RPBE": [1.37, 1.37, 3.8, 6.3, 8.0], "log10_prefactor": 18.3}], "SiH3CH3*": [{"step": "SiH3CH3* → SiH2CH3* + H*", "values": "as above"}, {"step": "SiH3CH3* → SiH3* + CH3*", "rev-vdW-DF2": [-0.04, 0.93, 3.2, 4.8, 6.0], "r²SCAN+rVV10": [-0.16, 0.93, 3.1, 4.8, 6.0], "optB88-vdW": [0.1, 0.99, 2.5, 4.3, 5.5], "RPBE": [0.16, 1.12, 1.2, 3.2, 4.6], "bonds_at_the_saddle": "C–Si 3.36 Å", "log10_prefactor": 13.0}, {"step": "SiH3CH3* → SiH3CH3(g)", "rev-vdW-DF2": [1.8, 1.8, -2.4, 0.9, 3.1], "r²SCAN+rVV10": [2.1, 2.1, -5.6, -1.8, 0.9], "optB88-vdW": [1.67, 1.67, -1.0, 2.0, 4.1], "RPBE": [1.05, 1.05, 5.6, 7.5, 8.7], "log10_prefactor": 16.7}], "CH2CHCH2*": [{"step": "CH2CHCH2* → CH2CHCH* + H*", "values": "as above"}, {"step": "CH2CHCH2* → CH2CCH2* + H*", "rev-vdW-DF2": [0.74, 1.2, 1.6, 3.5, 4.9], "r²SCAN+rVV10": [0.72, 1.16, 2.0, 3.9, 5.2], "optB88-vdW": [0.85, 1.36, -0.1, 2.1, 3.7], "RPBE": [0.84, 1.43, -0.9, 1.5, 3.1], "bonds_at_the_saddle": "C–H 1.89 Å", "log10_prefactor": 14.1}, {"step": "CH2CHCH2* → CH2CH* + CH2*", "rev-vdW-DF2": [0.84, 1.21, 0.1, 2.2, 3.8], "r²SCAN+rVV10": [0.72, 1.18, 0.4, 2.5, 4.0], "optB88-vdW": [0.83, 1.28, -0.6, 1.6, 3.3], "RPBE": [0.9, 1.32, -1.1, 1.3, 2.9], "bonds_at_the_saddle": "C–C 2.10 Å", "log10_prefactor": 12.9}]}, "the_precursor_alone": {"about": "One dose and purge of the precursor on the clean face at 400 °C, in rev-vdW-DF2's simulation.", "gases_given_off_less_taken_up_per_nm2": {"CH2CCH2(g)": 200000, "Ni(CH2CHCH2)2(g)": -170000, "CH3CHCH2(g)": 150000, "H2(g)": 25000, "C2H2(g)": 520, "C2H4(g)": 26, "CH4(g)": 13}, "left_on_each_nm2": {"Ni*": 3.9, "C2*": 3.6}, "one_of_its_routes": "Ni(CH2CHCH2)2(g) → Ni(s) + CH3CHCH2(g) + CH2CCH2(g)", "steps": [{"step": "Ni(CH2CHCH2)2(g) → Ni(CH2CHCH2)2*", "values": "as above"}, {"step": "Ni(CH2CHCH2)2* → Ni(CH2CHCH2)* + CH2CHCH2*", "values": "as above"}, {"step": "CH2CHCH2* → CH2CCH2* + H*", "values": "as above"}, {"step": "Ni(CH2CHCH2)* + H* → Ni* + CH3CHCH2*", "note": "Its top is the highest of several saddles.", "rev-vdW-DF2": [-0.2, 0.44, 8.1, 9.0, 9.6], "r²SCAN+rVV10": [0.0, 0.43, 8.3, 9.1, 9.7], "optB88-vdW": [-0.39, 0.49, 7.7, 8.6, 9.2], "RPBE": [-0.45, 0.47, 7.8, 8.7, 9.3], "bonds_at_the_saddle": "Ni–C 2.01 Å, C–H 1.52 Å", "log10_prefactor": 12.9}, {"step": "CH3CHCH2* → CH3CHCH2(g)", "values": "as above"}, {"step": "CH2CCH2* → CH2CCH2(g)", "rev-vdW-DF2": [1.75, 1.75, -0.7, 2.4, 4.6], "r²SCAN+rVV10": [1.97, 1.97, -3.0, 0.5, 2.9], "optB88-vdW": [1.63, 1.63, 0.6, 3.5, 5.5], "RPBE": [0.88, 0.88, 8.6, 10.1, 11.1], "log10_prefactor": 17.8}, {"step": "Ni* → Ni(s)", "values": "as above"}]}, "by_thermodynamics": {"about": "Each reactant's most favourable overall reaction by itself or with the film, whatever its rate, among the calculated solids and this network's gases, by rev-vdW-DF2's free energy at 300 °C.", "Ni(CH2CHCH2)2": {"reaction": "12/7 Ni2Si(s) + Ni(CH2CHCH2)2(g) → 1/7 Ni31Si12(s) + 7/2 C(s) + 5/2 CH4(g)", "electronic energy, and free energy at 200, 300 and 400 °C with each gas at 1 bar, in eV": {"rev-vdW-DF2": [-4.05, -4.83, -4.98, -5.12], "r²SCAN+rVV10": [-4.15, -4.93, -5.08, -5.22], "optB88-vdW": [-4.08, -4.86, -5.01, -5.15], "RPBE": [-3.46, -4.24, -4.39, -4.53]}, "agreement": "The functionals agree on the sign at 300 °C, where they differ by up to 0.69 eV, or 14% of its mean size."}, "SiH3CH3": {"reaction": "SiH3CH3(g) → SiC(s) + 3 H2(g)", "electronic energy, and free energy at 200, 300 and 400 °C with each gas at 1 bar, in eV": {"rev-vdW-DF2": [-0.01, -1.2, -1.38, -1.57], "r²SCAN+rVV10": [0.08, -1.11, -1.29, -1.48], "optB88-vdW": [0.03, -1.17, -1.35, -1.53], "RPBE": [0.6, -0.59, -0.77, -0.96]}, "agreement": "The functionals agree on the sign at 300 °C, where they differ by up to 0.61 eV, or 51% of its mean size."}}, "decomposition_in_the_gas": {"method": "Single points in Gaussian bases in our DFT code, on PBE0-D3(BJ) structures, for the single steps that a search with the learned potential OrbMol-v2 found likeliest. Saddles have transition-state theory's rates, and bonds that break without one a ceiling, from rejoining at every collision. The rates are for 10 Pa of the vapour in 100 Pa of N2, and are forward ones alone, so less is lost where the products rejoin. Surfaces, chains and routes of several steps aren't counted, and can be far faster. Against 5 measured rates of silanes' and aluminium alkyls' eliminations at high pressure, the rates were off by a mean factor of 18.1 in ωB97M-V, 19.8 in PBE0-D3(BJ) and 86.0 in r²SCAN-D4. As free-energy barriers, in ωB97M-V, 8 differences between them of over 0.2 eV (0.68 on average) were 29% off, and 100% had the right sign. So ωB97M-V missed our pass mark (tenfold, with differences under 50% off and 85% right in sign). No transition metal's rate was checked, nor the slowing at low pressure. These rates aren't in the simulation.", "Ni(CH2CHCH2)2": {"fastest_at_400_°C": "Ni(CH2CHCH2)2 → Ni + CH2CHCH2CH2CHCH2", "doubts": ["Some of these results are doubtful; see the notes after them."], "log10 of a ceiling on the calculated channels' forward rate per second at 200, 300 and 400 °C": {"ωB97M-V": [-9.1, -4.5, -1.2], "PBE0-D3(BJ)": [-11.0, -6.0, -2.5], "r²SCAN-D4": [-18.6, -11.8, -7.0], "ωB97M(2)": [-25.7, -17.7, -12.1], "CCSD(T)": [-18.4, -12.1, -7.7]}, "notes_on_the_results": {"doubts": ["The fastest channel, Ni(CH2CHCH2)2 → Ni + CH2CHCH2CH2CHCH2, needs a change of spin, so its real rate may be lower by many powers of ten.", "ωB97M-V's energy of Ni(CH2CHCH2)2 → Ni + CH2CHCH2CH2CHCH2 is 84 kJ/mol below CCSD(T)'s 334 (both electronic), so the main value is unsure.", "The energy of Ni(CH2CHCH2)2 → Ni + CH2CHCH2CH2CHCH2 by ωB97M(2) lies 66 kJ/mol outside the other functionals' 250 to 357 (all electronic). Either side may be wrong."]}}, "SiH3CH3": {"fastest_at_400_°C": "SiH3CH3 → SiHCH3 + H2", "doubts": ["This molecule is one of the check's. At 915 °C and high pressure, ωB97M-V's rate for single molecules is 1.8 times too slow."], "log10 of the calculated channels' forward rate per second at 200, 300 and 400 °C": {"ωB97M-V": [-14.1, -9.2, -5.7], "PBE0-D3(BJ)": [-12.9, -8.2, -4.9], "r²SCAN-D4": [-12.6, -7.9, -4.7], "ωB97M(2)": [-15.1, -10.0, -6.4], "CCSD(T)": [-14.6, -9.5, -6.0]}}}}, "simulated_growth": {"about": "Simulated every 25 °C. Growth is the metal's atoms a nm² in the last cycle, and counts from 0.15. It's unlimited, as in chemical vapour deposition, if it's over 30 or if a dose of the precursor by itself still deposits over a quarter as much after 200 to 1,900 s of it, on the shared steps, which lack any traps or routes that this cycle's add. That deposit may then still be changing, by tenfold or more. What one reactant deposits otherwise is named at about that share, and etching is a net loss of the metal. Such rates assume an endless supply of gas. Self-limited growth needn't be saturated, since the cycle may clear the residues that stop a reactant by itself. A window is where growth is self-limited, the metal's share of the deposit is within 9 at.% of the film's, the precursor doesn't go on depositing with its residues, and no foreign solid is named. One is named only if it's favoured at the end of every dose (in unlimited growth, of the precursor's), among the elements and the incomplete set of compounds, nearly all binary, that were calculated. The face also has to hold over one atom a nm² of each of its foreign elements, even if only in whole ligands, so a solid may be favoured within a window too. Of several, the one that gains most for each of its atoms is named, though another may be more stable. Wherever growth passed those tests as self-limited, up to five cycles were also run with the precursor's dose 100 times as long, and likewise with that of any co-reactant with Al or Zn. The precursor's part of a deposit is its metal, and that co-reactant's is all the rest. Unless that part was then under 4.5 atoms a nm², or under 7.5 times the usual growth, whole runs followed with the dose 10 and 100 times as long, and one that swings gives its mean. A rise from one length to the next is steep if each usual dose's length adds over 0.15 atoms a nm², and over a quarter of the usual growth. Growth doesn't count as self-limited where that part passes 45 atoms a nm² (80 for the precursor on a metal, with a co-reactant of Si or B, or with one of Al or Zn where the precursor alone deposits under 0.15) with or after a steep rise, even if it then levels off. Where the hundredfold dose gave under 45, but over 13.5 and over 22.5 times the usual growth, a dose 1,000 times as long was run too, which counts only if its own rise is steep. All those runs start from the clean face, which a longer dose can poison sooner, so a rise can be missed. The amounts are given up to 400 °C, and not for the further runs. All four functionals put every checked deposition from a halide, a carbonyl or RuO4 too far uphill, by about half of its enthalpy's mean size, so a lack of growth, or etching, may be false even where they agree.", "doubt": "Any metal from the precursor by itself grows at this compound face's rates, though it would soon cover the face, so such growth may be false. As the precursor lands, a ligand already lets go of much of its hold on the metal, so its binding includes that, and its first barriers aren't those of the whole molecule. Whether a search finds such a form is partly chance, and can make similar precursors' binding differ by over 2 eV. The precursor's carbon has no sink in the model's main runs, so any that stays shuts the face, and limits the growth by assumption. A lack of deposition by the precursor alone, or a window's upper end, is therefore no sign that it's stable. In the other limit, if its carbon can also become graphite with no barrier, which may be too easy, the precursor alone first goes on depositing at 125 °C in rev-vdW-DF2. Only bare C atoms and chains become graphite, so any other fragments can jam the face, and delay that by over 100 K. Growth counts as self-limited at 150 °C in optB88-vdW, though it's unlimited at a lower temperature. Only thresholds tell the two apart, so it may still rise in step with the dose. In rev-vdW-DF2 at 175 to 300 °C a dose converts or removes nearly all of the main solid in the one layer within reach, so with a deeper reach it might go on. Near or below the simulated amounts of Si*, DFT's layers rebuild the face or react, so their saturation is unsure, and a real face may go on reacting.", "rev-vdW-DF2": {"outcomes": {"50 to 150 °C": "self-limited growth, off the film's composition, with solid C favoured", "175 °C": "self-limited growth, off the film's composition, with solid C favoured; a dose converts or removes nearly all of the main solid within reach, so the amounts may depend on that assumed depth", "200 to 300 °C": "unlimited growth, off the film's composition, with solid C favoured; a dose converts or removes nearly all of the main solid within reach, so the amounts may depend on that assumed depth", "325 to 650 °C": "unlimited growth, off the film's composition, with solid C favoured"}, "°C": [100, 150, 200, 250, 300, 350, 400], "Ni in a cycle": [2.5, 8.2, 46, 87, 540, 7600, 93000], "Si in a cycle": [5.0, 16, 93, 180, 1100, 15000, 190000], "Ni from the precursor alone, with no sink for its carbon": [0, 0.32, 1.7, 21, 460, 180000, 170000], "the same if its residues can form solids": [0, 0.43, 2.7, 23, 500, 180000, 170000], "Ni from the precursor alone, if its residues can form solids, and its carbon graphite, with no barrier": [0, 1.9, 5.6, 45, 750, 180000, 170000], "atoms a nm² in a cycle with longer doses of Ni(CH2CHCH2)2": {"125 °C": {"times as long": [1, 10, 100], "Ni": [4.2, 11, 43], "Si": [8.4, 22, 86]}}, "C left in broken ligands by its first dose": [8.7, 2.9, 3.9, 4.0, 5.6, 3.9, 7.3]}, "r²SCAN+rVV10": {"outcomes": {"50 °C": "no growth of Ni2Si", "75 to 125 °C": "self-limited growth, off the film's composition, with solid SiC favoured", "150 °C": "self-limited growth, off the film's composition, with solid C favoured", "175 °C": "growth, off the film's composition, with solid C favoured; the deposit rises steeply with a longer dose of Ni(CH2CHCH2)2, to several layers", "200 to 300 °C": "unlimited growth, off the film's composition, with solid C favoured; a dose converts or removes nearly all of the main solid within reach, so the amounts may depend on that assumed depth", "325 to 650 °C": "unlimited growth, off the film's composition, with solid C favoured"}, "°C": [100, 150, 200, 250, 300, 350, 400], "Ni in a cycle": [2.2, 6.8, 41, 86, 350, 3000, 23000], "Si in a cycle": [4.4, 14, 83, 170, 700, 6000, 46000], "Ni from the precursor alone, with no sink for its carbon": [0.0054, 0.42, 0.83, 12, 260, 2900, 23000], "the same if its residues can form solids": [0.0053, 0.43, 0.97, 15, 280, 3200, 25000], "Ni from the precursor alone, if its residues can form solids, and its carbon graphite, with no barrier": [0, 1.8, 7.5, 56, 620, 5600, 170000], "atoms a nm² in a cycle with longer doses of Ni(CH2CHCH2)2": {"125 °C": {"times as long": [1, 10, 100], "Ni": [3.2, 6.1, 29], "Si": [6.5, 12, 58]}, "150 °C": {"times as long": [1, 10, 100], "Ni": [6.8, 22, 63], "Si": [14, 43, 130]}, "175 °C": {"times as long": [1, 10, 100], "Ni": [14, 48, 120], "Si": [28, 96, 240]}}, "C left in broken ligands by its first dose": [9.0, 8.6, 6.1, 5.7, 10, 8.8, 7.0], "at_50_°C_where_the_cycles_give_no_growth": {"left_on_each_nm2": {"SiCH3*": 6.5, "CH2CHCH*": 1.9, "Ni(CH2CHCH2)(CH2CHCH)*": 1.2}, "most_limiting_step": "Ni(CH2CHCH2)* → Ni* + CH2CHCH2*, in the dose and purge of SiH3CH3. Its barrier on the bare face is 0.40 eV. Made ten times faster both ways, it raises the growth a few cycles later from 9.1e-05 to 0.00097, the most of 3 tried that pile up no residue. Over the last 20 of 200 more cycles the mean growth is 0.0011 with that haste, and 0.00013 without. It makes a bare adatom, which real growth may not need."}}, "optB88-vdW": {"outcomes": {"50 °C": "self-limited growth, off the film's composition", "75 to 100 °C": "self-limited growth, off the film's composition, with solid C favoured", "125 °C": "unlimited growth, off the film's composition, with solid C favoured", "150 °C": "self-limited growth, off the film's composition, with solid C favoured", "175 to 200 °C": "growth, off the film's composition, with solid C favoured; the deposit rises steeply with a longer dose of Ni(CH2CHCH2)2, to several layers", "225 to 300 °C": "unlimited growth, off the film's composition, with solid C favoured; a dose converts or removes nearly all of the main solid within reach, so the amounts may depend on that assumed depth", "325 to 650 °C": "unlimited growth, off the film's composition, with solid C favoured"}, "°C": [100, 150, 200, 250, 300, 350, 400], "Ni in a cycle": [2.9, 5.0, 15, 65, 1300, 23000, 170000], "Si in a cycle": [5.8, 10, 30, 130, 2600, 46000, 340000], "Ni from the precursor alone, with no sink for its carbon": [0, 0.13, 0.018, 0.028, 950, 180000, 170000], "Ni from the precursor alone, if its residues can form solids, and its carbon graphite, with no barrier": [0, 2.5, 4.7, 73, 2000, 180000, 170000], "atoms a nm² in a cycle with longer doses of Ni(CH2CHCH2)2": {"150 °C": {"times as long": [1, 10, 100], "Ni": [5.0, 9.0, 42], "Si": [10, 18, 83]}, "175 °C": {"times as long": [1, 10, 100], "Ni": [7.0, 27, 58], "Si": [14, 53, 120]}, "200 °C": {"times as long": [1, 10, 100], "Ni": [15, 54, 150], "Si": [30, 110, 310]}}, "C left in broken ligands by its first dose": [8.6, 1.5, 2.4, 2.5, 6.8, 4.2, 6.0]}, "RPBE": {"outcomes": {"50 °C": "self-limited growth, off the film's composition, with solid C favoured", "75 °C": "self-limited growth, off the film's composition", "100 to 400 °C": "unlimited growth, off the film's composition, with solid C favoured", "425 to 600 °C": "unlimited growth, off the film's composition", "625 to 650 °C": "unlimited growth, off the film's composition, with solid C favoured"}, "°C": [100, 150, 200, 250, 300, 350, 400], "Ni in a cycle": [2.7, 3.8, 4.3, 16, 59000, 140000, 140000], "Si in a cycle": [5.5, 7.6, 8.6, 32, 62000, 140000, 140000], "Ni from the precursor alone, with no sink for its carbon": [8.0, 230, 4000, 35000, 130000, 170000, 170000], "Ni from the precursor alone, if its residues can form solids, and its carbon graphite, with no barrier": [8.0, 230, 4000, 35000, 130000, 180000, 170000], "C left in broken ligands by its first dose": [6.3, 0.59, 0.0096, 0.04, 0.19, 0.79, 0.3]}, "rev-vdW-DF2, if every adsorbate crowds every other": {"50 to 75 °C": "no growth of Ni2Si", "100 °C": "growth, off the film's composition; the deposit rises steeply with a longer dose of Ni(CH2CHCH2)2, to several layers", "125 to 200 °C": "unlimited growth, off the film's composition, with solid C favoured", "225 to 300 °C": "no growth of Ni2Si", "325 °C": "unlimited growth, off the film's composition, with solid C favoured", "350 °C": "unlimited growth, with solid C favoured", "375 to 650 °C": "unlimited growth, off the film's composition, with solid C favoured"}}, "one_simulated_cycle": {"about": "Cycle 17 of rev-vdW-DF2's simulation at 125 °C, on each nm². Only the largest amounts are given.", "doses": [{"dose": "Ni(CH2CHCH2)2", "gases_given_off_less_taken_up": {"CH3CHCH2(g)": 5.1, "Ni(CH2CHCH2)2(g)": -4.2, "CH2CCH2(g)": 1.9, "C2H2(g)": 0.028}, "left_after_its_purge": {"Si*": 14, "CH2CHCH*": 2.8, "C2*": 0.76, "CH2CHCH2*": 0.32}, "change_in_solids": {"NiSi(s)": 6.7, "NiSi2(s)": -2.5}}, {"dose": "SiH3CH3", "gases_given_off_less_taken_up": {"SiH3CH3(g)": -8.4, "CH4(g)": 7.8, "H2(g)": 6.8, "CH3CHCH2(g)": 1.6, "C2H4(g)": 0.11}, "left_after_its_purge": {"Si*": 15, "CH2CHCH2*": 1.6, "C2*": 0.52, "CH2C*": 0.12, "CHC*": 0.1}, "change_in_solids": {"NiSi2(s)": 6.7, "NiSi(s)": -6.7}}]}, "simulated_window_up_to_400_°C": {"rev-vdW-DF2": "none", "r²SCAN+rVV10": "none", "optB88-vdW": "none", "RPBE": "none", "agreement": "No functional has one.", "rev-vdW-DF2, if every adsorbate crowds every other": "none", "self-limited growth, without the window's other conditions": {"rev-vdW-DF2": "50 to 175 °C", "r²SCAN+rVV10": "75 to 150 °C", "optB88-vdW": "50 to 100 and 150 °C", "RPBE": "50 to 75 °C"}}}